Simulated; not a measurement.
{"formula": "Ga4As3P", "space_group": "P-43m", "property": "point defect", "of": {"defect": "O on As's site"}, "method": {"name": "HSE06 supercell at one k-point, with the atoms held where r²SCAN left them after a search in PBEsol, and corrected for its size", "program": "VASP 6.6.1, with our DFT code for the band gap and the permittivities, and pydefect 0.10.1 for the correction", "known_error": "Twenty donors' levels were 0.13 eV from measured ones on average, but the eight deeper than 0.1 eV were 0.3 off and the worst 1.2."}, "notes": ["Only the nearest neighbours are listed, so longer bonds may be left out.", "The remaining notes are on the crystal's structure and ground state.", "The gap in r²SCAN is typically 20 to 30% too narrow, by our tests."], "structure": {"cell": {"a": 5.611}, "sites": [["Ga", "4e", 0.2457, 0.2457, 0.2457], ["As", "3c", 0, 0.5, 0.5], ["P", "1a", 0, 0, 0]], "relaxed_in": "r²SCAN", "starting_structure": "an ordered model of a disordered alloy, made by putting other elements into a structure from the Materials Project or the Crystallography Open Database and relaxing it with the learned potential PET-OMat"}, "values": {"host_band_gap_eV": 1.67, "stable_charges": [1, -1], "transition_levels": [{"charges": "+1/-1", "above_valence_band_eV": 1.02, "below_conduction_band_eV": 0.65}]}, "ground_state": {"method": "r²SCAN", "program": "our DFT code", "energy_above_hull_meV_per_atom": 5, "magnetic_order": "none"}, "notes_on_the_results": {"notes": ["Charges from +1 to −3 were calculated, in a supercell of 48 atoms whose images lie 9.7 Å apart. There, at one mean-value k-point, away from Γ, VASP relaxed 15 defect structures with PBEsol, and then, with r²SCAN, the best at each charge that the defect held. A relaxation stops, often at its first step in the second functional, once it is predicted to gain under 4 meV more in the first or 8 meV in the second, and that gain is counted. One that runs out of steps may have up to 50 meV left. The size correction (after Kumagai and Oba) uses a static permittivity of 12.9.", "VASP then ran HSE06 on four of the defect's structures and on the perfect cell, with the atoms held. Those are the states that were stable in r²SCAN or might become so, and the hybrid hasn't tested any other charge. The valence-band top is the perfect cell's highest level, moved by r²SCAN's step from its k-point to the true top, and the gap of 1.7 eV is HSE06's by our DFT code.", "As the Fermi level rises through the gap, the defect's charge goes from +1 to −1. (+1/−1) lies 1.02 eV above the valence-band top and 0.65 eV below the conduction-band bottom. It takes more than one electron at once (negative U), and there the charge 0 lies 0.16 eV higher.", "Counting from the valence-band top, the study from r²SCAN's energies, in the same gap, has (+1/−1) at 0.91 eV.", "At a charge of +1, it has 4 Ga at 2.16 to 2.19 Å, where As had 4 Ga at 2.44 Å. At a charge of −1, it has 3 Ga at 1.94 to 2.10 Å, where As had 4 Ga at 2.44 Å, and lies 0.8 Å off the site, and one Ga atom has moved 0.9 Å towards the defect's site."]}, "run_times": {"this_property": ["Our DFT code, r²SCAN single point (8 atoms, 54 k-points): 6 s on 4 vCPUs (AMD EPYC).", "Our DFT code, HSE06 single point with band energies (8 atoms, 5×5×5 k-mesh, bands at 2 k-points): 35 s on 16 vCPUs (AMD EPYC).", "Our DFT code, r²SCAN single point with band energies (8 atoms, 5×5×5 k-mesh, bands at 4 k-points): 7 s on 4 vCPUs (AMD EPYC).", "Our DFT code, r²SCAN DFPT Γ-point phonons, permittivity and Born charges with their ground state (8 atoms, 128 k-points, 432-point k-mesh for the density and further k-points of its own for the field's response): 66 s on 16 vCPUs (AMD EPYC).", "pydefect, finite-size charge corrections, 19 runs: 2 to 4 s each on 4 vCPUs, summing to 43 s.", "Its runs, timed or not, include those on the perfect crystal, and the semilocal search for the defect's structures."]}}